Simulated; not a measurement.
{"formula": "Cr2P2O7", "space_group": "C2/c", "property": "altermagnetism and spin splitting", "method": {"name": "r²SCAN+U (U = 1 eV on Cr)", "program": "dft", "known_error": "Its classing of a given order agreed with a second analysis for all 137 antiferromagnets in our tests, so it is as sure as the calculated order and structure."}, "notes": ["The remaining notes are on the crystal's structure and ground state.", "In our tests on oxides, the gap in r²SCAN with a U missed measured ones by 0.5 eV on average, and was about as often too wide as too narrow.", "r²SCAN+U can choose the wrong magnetic order, or give one to a crystal that really has none."], "values": {"is_altermagnet": false, "largest_spin_moment_within_a_sphere_μB": 3.15, "best_other_order_less_best_altermagnet_meV_per_magnetic_atom": -0.5}, "structure": {"cell": {"a": 20.248, "b": 8.368, "c": 9.34, "beta": 96.26}, "sites": [["Cr", "8f", 0.0105, 0.1873, 0.0232], ["Cr", "8f", 0.1638, 0.3149, 0.1597], ["Cr", "8f", 0.179, 0.3124, 0.6902], ["P", "8f", 0.0625, 0.4813, 0.8526], ["P", "8f", 0.1064, 0.0133, 0.3238], ["P", "8f", 0.2327, 0.0172, 0.5314], ["O", "4e", 0, 0.5869, 0.25], ["O", "8f", 0.0445, 0.0017, 0.406], ["O", "8f", 0.0474, 0.3573, 0.4097], ["O", "8f", 0.0755, 0.3522, 0.9664], ["O", "8f", 0.0987, 0.1468, 0.2135], ["O", "8f", 0.1236, 0.1447, 0.764], ["O", "8f", 0.1204, 0.4913, 0.7582], ["O", "8f", 0.1638, 0.0697, 0.445], ["O", "8f", 0.2163, 0.4964, 0.5789], ["O", "8f", 0.2267, 0.1408, 0.1068], ["O", "8f", 0.248, 0.1563, 0.6337]], "relaxed_in": "r²SCAN+U (U = 1 eV on Cr)", "starting_structure": "a measured one from the Crystallography Open Database"}, "ground_state": {"method": "r²SCAN+U", "program": "dft", "energy_above_hull_meV_per_atom": 39, "magnetic_order": "antiferromagnetic"}, "notes_on_the_results": {"notes": ["In the calculated order, spins are opposed in all of the Cr2–Cr3 pairs at 3.14 Å and in all of the Cr1–Cr1 pairs at 3.19 Å. An element's sites are numbered as they come in the structure. The real crystal's pattern can be another.", "It isn't an altermagnet, since an inversion takes one spin's atoms to the other's, which makes the two spins' bands the same at every k-point. Of the orders that were searched, the best altermagnet lies 0.5 meV per Cr higher. That compares the best order of each sort on the structure and k-points of the search's rougher runs, and so leaves out what each gains by relaxing."]}}